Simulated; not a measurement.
{"defect": "Al in place of In", "place": "2.3 Å into the amorphous In₃GaZn₂O₈ from interface 1, amorphous In₃GaZn₂O₈ under amorphous Al₂O₃", "stack": "amorphous Al₂O₃ on amorphous In₃GaZn₂O₈", "series": ["Al on the In site of amorphous In₃GaZn₂O₈ in a stack of amorphous Al₂O₃ on amorphous In₃GaZn₂O₈, by its depth at interface 1, amorphous In₃GaZn₂O₈ under amorphous Al₂O₃"], "model": "The clean cell has 270 atoms and is 11.0 × 11.0 Å in the plane. It repeats 15 Å of amorphous In₃GaZn₂O₈ and 12 Å of amorphous Al₂O₃, with no vacuum. The periodic stack has 15 Å of amorphous In₃GaZn₂O₈ and 12 Å of amorphous Al₂O₃, with two abrupt interfaces and no hydrogen. Both glasses were melted and quenched together, with walls to keep their cations from mixing, on the learned potential NEP89, and then annealed on the learned potential PET-MAD, while a restraint kept the layers from polarising along the normal. This one was chosen from 8 that r²SCAN relaxed, by their energies, gaps, built-in fields and odd coordinations. It was quenched as InGaZnO₄, and In then replaced half of the Ga, evenly in depth and on the sites with more neighbours. r²SCAN aged it by keeping whichever of 882 local disturbances lowered it, and relaxed its atoms and its period at a fixed area. The glass rearranged on that replacement, with atoms moving by up to 2.1 Å, so a site may have other neighbours than in the InGaZnO₄ stack. It is one model of many possible local structures.", "method": "Plane-wave PAW DFT in our DFT code, with waves that fade out about a cutoff of 510 eV and end at 561, the one k-point (¼, ¼, ¼) and 0.01 eV of Gaussian smearing. The meta-GGA r²SCAN and the screened hybrid HSE06 each relaxed all the atoms, at a fixed lattice. The learned potential PET-MAD, which knows no charge, relaxed 46 starts near this site and proposed 11 forms. Rough neutral single points, and then the relaxed states' orbitals, suggested which charges could be stable with the Fermi level between about -0.1 and 2.5 eV on HSE06's scale below. No charge past ±4 was tried, nor past ±2 in a cell that differs from the clean one only by an O atom or an added H. r²SCAN relaxed the likeliest forms, and some that were built by rule, with the charge +2, +1, 0 or −1. In each charge that it held, it also relaxed any new form among the lowest two that another learned potential found from those forms and 32 or more distortions. That search had two rounds, whose starts and forms are counted together, repeats included. The second had more and other distortions, and handed up to twice as many forms to r²SCAN. HSE06 relaxed the lowest of them and further starts, with the charge +2, +1, 0 or −1. Each charge's lowest state was then solved again, in every functional, with a free spin and a search for lower electronic states. A charge counts only if it stays at the defect. Its periodic images are removed by this study's own solution of Komsa and Pasquarello's model, with a Gaussian charge and a fitted dipole between layers of calculated permittivity, lined up at the far atoms. As a check, HSE06 relaxed each state again in a cell of twice the area, without that search. A layer's band edges are calculated apart, in the same functional on a k-mesh, and lined up by the potential at its inner atoms. They are the bulk material's, and lack a thin layer's confinement, though a monolayer's are those of the lone sheet. A crystal's have r²SCAN's shift from spin–orbit coupling, which nothing else has, and a glass's lie in the tails of its bands. No energy has vibrations or temperature.", "known_errors": "Against 10 measured levels of dangling bonds at Si and SiC under SiO₂, HSE06 was 0.58 eV off on average (28% of the gap). That failed our check, as it did no better between like cases than predicting no change. On Si its +1/0 levels were on average 0.31 eV too low (28%), and its 0/−1 levels 0.13 eV too high (12%). On SiC those of a C adatom over a second-layer C, which may not be the measured centre, were 2.01 eV too high (62%). Against 46 measured levels of main-group defects in bulk crystals, placed in the middle of such stacks' channels, HSE06 gave a value for 43, and was 0.13 eV off on average (7% of the gap). That missed our marks, but beat predicting no change between like cases. Against 24 measured levels of transition metals placed likewise, HSE06 was 0.18 eV off on average (13% of the gap). That passed our check. Against 9 measured levels in insulators, which are less surely assigned, HSE06 gave a value for 7, and was 0.54 eV off on average (8% of the insulator's calculated gap), mostly too low. That missed our marks, but beat predicting no change between like cases. Against 36 measured valence offsets at insulators, HSE06 was 0.73 eV off on average (36% of their size), mostly too low. That missed our marks, but beat predicting no change between like cases. HSE06's isotropic hyperfine couplings were a median of 22% from 9 measured ones. That missed our marks, but beat predicting no change between like cases. A 4×4 k-mesh moved r²SCAN's formation energies of seven defects by up to 0.03 eV (about 1%) in a stack on Si that is 12 Å wide, and a Si vacancy's by 0.18 eV (about 5%) in one of 11 Å. The search for forms had one round unless the method says two, and it can miss a lower one, above all in a glass. After one round, a harder search put some charge over 0.1 eV lower in r²SCAN in 18 of 70 random defects, by 0.55 eV on average (19% of those formation energies) and up to 1.3. After two, a third round did so in 8 of 50 others, by 0.47 eV on average (23% of those formation energies) and up to 1.0. A state with fewer than two unpaired electrons had our DFT code's light search for lower electronic states, and its standard one lowered none of 180 such states. In 139 defects, VASP's r²SCAN levels on the same structures differed by 0.02 eV on average (0.8% of the first layer's HSE06 gap).", "notes": ["In charge +2 the atoms ended in different forms in HSE06 and r²SCAN, so part of their difference is one of structure.", "In HSE06's charge +2 the stack's own anions have bonded to each other (O138–O266), which takes two holes. A level that makes such a bond may be the stack's own, and the search reaches it beside only some defects.", "A level within about 1 eV of an edge of amorphous In₃GaZn₂O₈ may be that of a carrier which the glass traps by itself, beside the defect.", "In HSE06 the valence band of amorphous Al₂O₃ reaches into the gap of amorphous In₃GaZn₂O₈, to 0.16 eV, so a level or a Fermi level under that lies in that band."], "conventions": "Edges, levels and orbitals count from each functional's own valence edge of amorphous In₃GaZn₂O₈, where that layer comes nearest to the defect. A formation energy has the Fermi level there, and exchanges atoms with fcc Al and tetragonal In. A solid element has its r²SCAN structure, a dense k-mesh, and no spin unless it's Cr, Mn, Fe, Co or Ni. A hybrid's energy for a metal is a doubtful zero, as the program often warned there of an unstable state, and its search lowered Co and Ni by 0.1 to 0.3 eV an atom. Atoms keep their numbers in the clean stack. The near atoms' places count from the defect's centre, with z across the layers. Each is at its periodic image nearest that, so a bond may cross the cell's edge. An IAO charge is an atom's charge in our DFT code's intrinsic atomic orbitals. A distortion includes any shift of whole layers against each other, which so small a cell can exaggerate.", "the_site_in_the_clean_stack_in_HSE06": {"atoms": [{"atom": "In3", "bonds_angstrom": ["O 2.025", "O 2.087", "O 2.124", "O 2.145", "O 2.201"], "iao_charge": 1.16}]}, "band_edges_eV": {"HSE06": {"amorphous In₃GaZn₂O₈": {"valence": 0.0, "conduction": 2.26}, "amorphous Al₂O₃": {"valence": 0.16, "conduction": 5.6}}, "HISS": {"amorphous In₃GaZn₂O₈": {"valence": 0.0, "conduction": 3.19}, "amorphous Al₂O₃": {"valence": 0.07, "conduction": 6.58}}, "TASK": {"amorphous In₃GaZn₂O₈": {"valence": 0.0, "conduction": 2.07}, "amorphous Al₂O₃": {"valence": 0.04, "conduction": 6.16}}, "r²SCAN": {"amorphous In₃GaZn₂O₈": {"valence": 0.0, "conduction": 1.18}, "amorphous Al₂O₃": {"valence": 0.15, "conduction": 4.52}}}, "lowest held charges as the Fermi level rises through the gap of amorphous In₃GaZn₂O₈": {"HSE06": ["+2", "0"], "HISS": ["+2", "0"], "TASK": ["0"], "r²SCAN": ["+1", "0"]}, "charge_transition_levels": [{"charges": "+2/+1", "eV": {"HSE06": 1.16, "HISS": 1.73, "TASK": -0.21, "r²SCAN": 0.0}, "against amorphous In₃GaZn₂O₈": {"in the gap": ["HSE06", "HISS", "r²SCAN"], "under the valence edge": ["TASK"]}, "in_HSE06": {"both_charges_can_be_the_lowest": false, "mass_weighted_distortion_angstrom_root_u": 10.8, "note": "The two charges differ in their bonds, so the distortion and any relaxation energy include that rebonding, which may have a barrier.", "from the edges of amorphous In₃GaZn₂O₈, eV": {"over_valence": 1.16, "under_conduction": 1.11}, "from the edges of amorphous Al₂O₃, eV": {"over_valence": 1.0, "under_conduction": 4.44}, "eV in a cell of twice the area": 1.2}}, {"charges": "+2/0", "eV": {"HSE06": 1.02, "HISS": 1.53, "TASK": -0.17, "r²SCAN": 0.07}, "against amorphous In₃GaZn₂O₈": {"in the gap": ["HSE06", "HISS", "r²SCAN"], "under the valence edge": ["TASK"]}, "in_HSE06": {"both_charges_can_be_the_lowest": true, "mass_weighted_distortion_angstrom_root_u": 14.1, "note": "The two charges differ in their bonds, so the distortion and any relaxation energy include that rebonding, which may have a barrier.", "from the edges of amorphous In₃GaZn₂O₈, eV": {"over_valence": 1.02, "under_conduction": 1.24}, "from the edges of amorphous Al₂O₃, eV": {"over_valence": 0.86, "under_conduction": 4.57}, "eV in a cell of twice the area": 1.06}}, {"charges": "+1/0", "eV": {"HSE06": 0.89, "HISS": 1.32, "TASK": -0.13, "r²SCAN": 0.14}, "against amorphous In₃GaZn₂O₈": {"in the gap": ["HSE06", "HISS", "r²SCAN"], "under the valence edge": ["TASK"]}, "in_HSE06": {"both_charges_can_be_the_lowest": false, "mass_weighted_distortion_angstrom_root_u": 9.1, "note": "The two charges differ in their bonds, so the distortion and any relaxation energy include that rebonding, which may have a barrier.", "from the edges of amorphous In₃GaZn₂O₈, eV": {"over_valence": 0.89, "under_conduction": 1.38}, "from the edges of amorphous Al₂O₃, eV": {"over_valence": 0.73, "under_conduction": 4.71}, "at the fixed atoms of charge +1": {"vertical_level_eV": 2.16, "relaxation_energy_eV": 1.27}, "eV in a cell of twice the area": 0.91}}], "U = E(q+1) + E(q−1) − 2E(q), in eV, by q": {"+1": {"HSE06": -0.27, "HISS": -0.41, "TASK": 0.08, "r²SCAN": 0.14}}, "charge_states": [{"charge": "+2", "formation_energy_eV": {"HSE06": -5.78, "HISS": -6.87, "r²SCAN": -3.69}, "in_HSE06": {"net_spin_moment_mu_B": 0, "atoms": [{"atom": "Al271", "bonds_angstrom": {"O268": 1.705, "O103": 1.763, "O138": 1.769, "O74": 1.811}, "bond_angles_degrees": [99.7, 105.2, 105.3, 113.9, 114.7, 116.4], "iao_charge": 1.26}, {"atom": "In29", "bonds_angstrom": {"O64": 2.066, "O110": 2.083, "O261": 2.125, "O263": 2.178, "O245": 2.233}, "iao_charge": 1.18, "iao_charge_in_the_clean_stack": 1.17}, {"atom": "O104", "bonds_angstrom": {"Zn44": 2.051, "In10": 2.131, "In38": 2.158}, "bond_angles_degrees": [96.0, 99.8, 128.1], "iao_charge": -0.99, "iao_charge_in_the_clean_stack": -0.91}, {"atom": "In36", "bonds_angstrom": {"O206": 2.087, "O75": 2.097, "O261": 2.142, "O245": 2.143, "O70": 2.231}, "iao_charge": 1.16, "iao_charge_in_the_clean_stack": 1.15}, {"atom": "O224", "bonds_angstrom": {"Zn50": 1.991, "Zn56": 2.062, "In6": 2.137, "In38": 2.195}, "bond_angles_degrees": [93.0, 95.9, 96.3, 111.8, 114.2, 143.2], "iao_charge": -1.07, "iao_charge_in_the_clean_stack": -1.1}, {"atom": "Zn44", "bonds_angstrom": {"O193": 1.94, "O264": 1.992, "O104": 2.051, "O74": 2.102}, "bond_angles_degrees": [85.0, 96.0, 103.6, 112.9, 116.3, 142.6], "iao_charge": 1.52, "iao_charge_in_the_clean_stack": 1.52}, {"atom": "O138", "bonds_angstrom": {"O266": 1.443, "Al271": 1.769, "In14": 2.343}, "bond_angles_degrees": [103.1, 126.9, 129.5], "iao_charge": -0.48, "iao_charge_in_the_clean_stack": -0.99}], "new_bonds_angstrom": {"In38–O224": 2.2, "Zn44–O104": 2.05, "O74–Al271": 1.81, "O103–Al271": 1.76, "O138–O266": 1.44, "O138–Al271": 1.77, "O268–Al271": 1.71}, "broken_bonds_angstrom": {"In29–O104": 3.0, "In36–O224": 3.73, "Zn44–O138": 2.93}, "largest_move_of_a_host_atom_angstrom": {"within 5 Å": 1.23, "beyond": 0.41}, "included_correction_for_periodic_images_eV": 0.21, "near_atoms_angstrom": {"Al271": [-0.44, -0.02, 0.21], "O138": [1.29, -0.2, 0.52], "O103": [-1.09, -1.09, -1.03], "O74": [-0.68, 1.74, -0.15], "O266": [1.77, -0.81, -0.69], "O268": [-1.18, -0.1, 1.75], "Zn44": [1.12, 2.72, 0.31], "In6": [0.34, -2.2, -2.14], "O132": [-0.08, 0.41, -3.09], "In12": [-2.04, 1.91, 1.44], "Zn41": [-2.06, -0.01, -2.46], "O104": [1.62, 2.32, -1.64], "In38": [2.18, 0.42, -2.51], "In10": [-0.35, 2.51, -2.42], "In14": [2.58, 0.59, 2.31], "Al180": [-0.89, -0.01, 3.62], "O264": [1.78, 2.53, 2.18], "Zn47": [-0.6, -3.11, 2.11], "Zn59": [3.75, -1.3, -0.15], "O224": [2.16, -1.68, -3.13], "O193": [0.95, 4.65, 0.35], "O110": [2.78, 1.27, -4.29], "O263": [-0.04, 2.74, -4.62], "Zn50": [1.36, -1.92, -4.94], "Zn56": [4.21, -1.94, -3.07], "In29": [2.07, 3.23, -4.46], "O245": [1.66, 5.12, -3.34], "O70": [3.65, 4.99, -1.45], "O206": [4.95, -3.69, -2.64], "O261": [4.04, 3.87, -3.95], "In36": [3.64, -5.08, -3.47], "O64": [1.86, 3.94, -6.38], "O75": [3.68, -4.65, -5.52]}}, "change of HSE06's formation energy in a cell of twice the area, eV": -0.08, "higher_forms_without_the_electronic_search": {"r²SCAN": [{"eV_higher": 0.04, "net_spin_moment_mu_B": 0, "new_bonds_angstrom": {"In38–O224": 2.21, "Zn44–O104": 2.04, "O74–Al271": 1.81, "O103–Al271": 1.76, "O138–O266": 1.48, "O138–Al271": 1.77, "Al170–O222": 2.23, "O268–Al271": 1.7}, "broken_bonds_angstrom": {"In29–O104": 2.97, "In36–O224": 3.69, "Zn44–O138": 2.98, "O97–Al187": 2.43, "Al165–O222": 2.73}}]}}, {"charge": "+1", "formation_energy_eV": {"HSE06": -4.62, "HISS": -5.14, "r²SCAN": -3.69}, "in_HSE06": {"net_spin_moment_mu_B": 1, "atoms": [{"atom": "Al271", "bonds_angstrom": {"O268": 1.769, "O266": 1.862, "O138": 1.87, "O103": 1.874, "O74": 1.9}, "iao_charge": 1.22}, {"atom": "O138", "bonds_angstrom": {"Al271": 1.87, "Zn44": 1.976, "In14": 2.13}, "bond_angles_degrees": [100.5, 101.5, 138.2], "iao_charge": -0.71, "iao_charge_in_the_clean_stack": -0.99}, {"atom": "O266", "bonds_angstrom": {"Al271": 1.862, "Zn59": 2.13, "In38": 2.262, "In6": 2.3}, "bond_angles_degrees": [87.4, 93.8, 97.0, 114.3, 124.4, 131.4], "iao_charge": -0.83, "iao_charge_in_the_clean_stack": -0.89}, {"atom": "In36", "bonds_angstrom": {"O206": 2.088, "O75": 2.105, "O245": 2.111, "O261": 2.153, "O70": 2.246}, "iao_charge": 1.16, "iao_charge_in_the_clean_stack": 1.15}, {"atom": "O224", "bonds_angstrom": {"Zn50": 1.957, "Zn56": 2.044, "In6": 2.18, "In38": 2.199}, "bond_angles_degrees": [92.1, 93.0, 93.9, 109.2, 118.0, 144.1], "iao_charge": -1.08, "iao_charge_in_the_clean_stack": -1.1}], "new_bonds_angstrom": {"In38–O224": 2.2, "O74–Al271": 1.9, "O103–Al271": 1.87, "O138–Al271": 1.87, "O266–Al271": 1.86, "O268–Al271": 1.77}, "broken_bonds_angstrom": {"In36–O224": 3.66}, "largest_move_of_a_host_atom_angstrom": {"within 5 Å": 1.07, "beyond": 0.38}, "hirshfeld_spins": {"O138": 0.55, "O266": 0.28}, "hyperfine_couplings_MHz": [{"atom": "O138", "isotope": "O-17", "isotropic": -70.0, "principal_values": [-263.9, 25.9, 28.1]}, {"atom": "O266", "isotope": "O-17", "isotropic": -55.0, "principal_values": [-157.0, -4.5, -3.6]}, {"atom": "O264", "isotope": "O-17", "isotropic": -28.1, "principal_values": [-49.1, -17.6, -17.5]}, {"atom": "Al271", "isotope": "Al-27", "isotropic": -30.1, "principal_values": [-31.4, -30.3, -28.6]}], "localised_orbitals": [{"eV": 1.75, "spin": "down", "filling": 0.0, "share_on_the_near_atoms": 0.85, "largest_shares": {"O138": 0.49, "O266": 0.24}}], "included_correction_for_periodic_images_eV": 0.07, "near_atoms_angstrom": {"Al271": [-0.09, 0.0, 0.06], "O266": [1.38, -0.77, -0.8], "O138": [1.49, 0.81, 0.65], "O268": [-0.9, -0.13, 1.62], "O103": [-1.22, -1.02, -1.03], "O74": [-0.67, 1.77, -0.3], "Zn44": [1.03, 2.73, 0.48], "In12": [-1.99, 1.76, 1.34], "In6": [0.19, -2.15, -2.21], "O132": [-0.16, 0.3, -3.16], "Zn41": [-2.2, 0.0, -2.43], "In38": [2.07, 0.34, -2.64], "In10": [-0.44, 2.45, -2.48], "Zn59": [3.36, -1.18, -0.12], "Al180": [-0.78, -0.01, 3.52], "Zn47": [-0.52, -2.98, 2.02], "In14": [2.7, 0.85, 2.4], "O224": [2.08, -1.78, -3.22], "Zn56": [4.11, -1.96, -3.05], "Zn50": [1.29, -1.96, -5.0], "O70": [3.62, 5.0, -1.41], "O245": [1.63, 5.2, -3.34], "O206": [4.9, -3.7, -2.61], "O261": [3.99, 3.84, -3.93], "In36": [3.62, -5.09, -3.47], "O75": [3.65, -4.64, -5.52]}}, "change of HSE06's formation energy in a cell of twice the area, eV": -0.03, "higher_forms_without_the_electronic_search": {"r²SCAN": [{"eV_higher": 0.39, "net_spin_moment_mu_B": 1, "new_bonds_angstrom": {"In38–O224": 2.23, "Zn59–O138": 2.26, "O74–Al271": 1.9, "O103–Al271": 1.85, "O138–Al271": 1.81, "O266–Al271": 1.89, "O268–Al271": 1.81}, "broken_bonds_angstrom": {"In36–O224": 3.56, "Zn44–O138": 3.46}}]}}, {"charge": "0", "formation_energy_eV": {"HSE06": -3.74, "HISS": -3.82, "r²SCAN": -3.55}, "in_HSE06": {"net_spin_moment_mu_B": 0, "atoms": [{"atom": "Al271", "bonds_angstrom": {"O268": 1.798, "O138": 1.836, "O74": 1.911, "O103": 1.94, "O266": 1.945}, "iao_charge": 1.19}], "new_bonds_angstrom": {"O74–Al271": 1.91, "O103–Al271": 1.94, "O138–Al271": 1.84, "O266–Al271": 1.94, "O268–Al271": 1.8}, "largest_move_of_a_host_atom_angstrom": {"within 5 Å": 0.3, "beyond": 0.1}, "included_correction_for_periodic_images_eV": 0.0, "near_atoms_angstrom": {"Al271": [0.0, 0.0, 0.0], "O268": [-0.85, -0.16, 1.58], "O138": [1.52, 0.87, 0.54], "O74": [-0.74, 1.72, -0.37], "O103": [-1.24, -1.06, -1.05], "O266": [1.34, -0.95, -1.04], "In12": [-1.99, 1.73, 1.29], "Zn44": [1.05, 2.71, 0.49], "O132": [-0.1, 0.4, -3.13], "In6": [0.23, -2.28, -2.17], "In38": [2.03, 0.53, -2.46], "Zn41": [-2.21, 0.0, -2.4], "Zn59": [3.26, -1.15, -0.13], "In10": [-0.5, 2.49, -2.47], "Al180": [-0.78, -0.01, 3.47], "Zn47": [-0.51, -2.94, 1.95], "In14": [2.61, 0.9, 2.31]}}, "change of HSE06's formation energy in a cell of twice the area, eV": -0.01}], "to_add_to_HSE06's_formation_energies_eV": {"with Al from amorphous Al₂O₃ that is in equilibrium with the element O": 7.49}, "charges_tried_and_not_held": {"HSE06": {"−1": "an electron lay in the stack's own empty states, wholly or in part"}, "r²SCAN": {"−1": "an electron lay in the stack's own empty states, wholly or in part"}}, "agreement_of_the_functionals": {"formation_energies_of_one_sign": "3 of 3"}, "run_times": ["r²SCAN relaxation in our DFT code, 16 runs (270 atoms): 64 to 1,528 s each on 16 vCPUs (AMD EPYC, Intel Xeon).", "search of the defect's forms with the learned potential PET-MAD, 2 runs (270 atoms): 325 to 486 s each on 16 vCPUs (AMD EPYC).", "r²SCAN single point with a search for lower states in our DFT code, 4 runs (270 atoms): 129 to 314 s each on 16 vCPUs (AMD EPYC).", "r²SCAN rough single points on the proposed forms in our DFT code, 3 runs (270 atoms): 30 to 129 s each on 16 vCPUs (AMD EPYC).", "relaxations with a learned potential, and not DFT, 6 runs (270 atoms): 8 to 16 s each on one shared H100.", "HSE06 relaxation in our DFT code, 7 runs (270 to 540 atoms): 21 to 34 s each on one H200.", "HSE06 single point with a search for lower states in our DFT code, 2 runs (270 atoms): 598 to 915 s each on 32 vCPUs (AMD EPYC).", "HSE06 single point with a search for lower states in our DFT code, 3 runs (270 atoms): 35 to 54 s each on one H200.", "HISS single point with a search for lower states in our DFT code, 3 runs (270 atoms): 65 to 75 s each on one H200.", "HISS single point with a search for lower states in our DFT code (270 atoms): 909 s on 32 vCPUs (Intel Xeon).", "TASK single point with a search for lower states in our DFT code, 4 runs (270 atoms): 136 to 241 s each on 16 vCPUs (AMD EPYC).", "HSE06 relaxation in our DFT code, 3 runs (540 atoms): 803 to 2,170 s each on 60 vCPUs (AMD EPYC)."]}